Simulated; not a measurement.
{"formula": "CaLa5Au6", "space_group": "Immm", "property": "plasma frequency and Fermi velocity", "method": {"name": "r²SCAN", "program": "The DFT code and BoltzTraP2 26.3.1", "known_error": "In our tests on 28 metals, its plasma frequencies missed the measured ones by 13% in the median and were mostly too high, most of all in the magnets Fe and FeSn, at 1.7 and 2.6 times the measured."}, "notes": ["BoltzTraP2 interpolated the bands from 15568 irreducible k-points. The sums over the Fermi surface are at 300 K, without spin–orbit coupling. The plasma frequency is Drude's, unscreened. All electrons are taken to have one mean free path λ, which isn't calculated. Correlations that make electrons heavier are left out."], "structure": {"cell": {"a": 5.315, "b": 7.483, "c": 15.924}, "sites": [["Ca", "2a", 0, 0, 0], ["La", "2d", 0.5, 0, 0.5], ["La", "4i", 0, 0, 0.331], ["La", "4j", 0.5, 0, 0.1599], ["Au", "4h", 0, 0.2414, 0.5], ["Au", "8l", 0, 0.2537, 0.1679]], "relaxed_in": "r²SCAN", "starting_structure": "a calculated one from the Alexandria database"}, "values": {"plasma_frequency_eV": 4.05, "rms_fermi_velocity_1e5_m_per_s": 4.65, "resistivity_times_mean_free_path_1e-16_ohm_m2": 15.0, "lowest_plasma_frequency_eV": 3.82, "highest_plasma_frequency_eV": 4.29, "resistivity_times_mean_free_path_along_best_axis_1e-16_ohm_m2": 13.4, "resistivity_times_mean_free_path_along_worst_axis_1e-16_ohm_m2": 16.9}, "ground_state": {"method": "r²SCAN", "program": "dft", "energy_above_hull_meV_per_atom": 50, "magnetic_order": "none"}, "notes_on_the_results": {"notes": ["The plasma frequency is 4.29 eV along a, 4.02 along b and 3.82 along c, with a root mean square of 4.05. On their own k-mesh, these sums have 0.77 states per eV and atom at the Fermi level.", "The resistivity times λ is 13.4 × 10⁻¹⁶ Ω m² along a, 15.2 along b and 16.9 along c, with a harmonic mean of 15.0."]}, "run_times": {"this_property": ["r²SCAN single point with band energies, 38 runs (12 atoms, 144 k-points): from 12 s (bands at 112 k-points) to 2.4 min (bands at 865 k-points) on 16 vCPUs, summing to 35 min.", "BoltzTraP2, band interpolation and Boltzmann transport, 5 runs (12 atoms, 9 bands): from 4 s (48 irreducible k-points) to 21 s (2,044 irreducible k-points) on 4 vCPUs, summing to 48 s.", "BoltzTraP2, band interpolation and Boltzmann transport, 2 runs (12 atoms, 9 bands): 1.8 min (5,617 irreducible k-points) and 17 min (15,568 irreducible k-points) on 32 vCPUs.", "Together these used 19 vCPU-hours."]}}